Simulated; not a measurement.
{"formula": "SrPbF6", "space_group": "Fm-3m", "property": "band gap", "method": {"name": "HSE06, without phonons or spin–orbit coupling, but for the values that name the coupling", "program": "dft"}, "notes": ["The change that spin–orbit coupling makes to the gap is from HSE06 made self-consistent with it."], "values": {"band_gap_eV": 6.04, "gap_type": "indirect", "valence_top_at": "L", "conduction_bottom_at": "Γ", "least_direct_gap_eV": 6.11, "least_direct_gap_at": "Γ", "band_gap_with_spin_orbit_eV": 6.03, "least_direct_gap_with_spin_orbit_eV": 6.13}, "structure": {"cell": {"a": 8.951}, "sites": [["Sr", "4a", 0, 0, 0], ["Pb", "4b", 0.5, 0.5, 0.5], ["F", "24e", 0.2688, 0, 0]], "relaxed_in": "r²SCAN", "starting_structure": "a calculated one from the Open Quantum Materials Database"}, "ground_state": {"method": "r²SCAN", "program": "dft", "energy_above_hull_meV_per_atom": 33, "band_gap_eV": 4.66, "band_gap_with_spin_orbit_eV": 4.68, "magnetic_order": "none"}, "notes_on_the_results": {"notes": ["The remaining notes are on the crystal's structure and ground state.", "The crystal lies 33 meV per atom above another structure of this formula, one built by analogy with a form of SrHfF₆, in space group P2_1/c."], "on_the_method": {"known_error": "In our tests on 19 halides to which it gave over 6 eV, HSE06 was 2 eV narrower than the measured gap on average."}}, "run_times": {"this_property": ["HSE06 single point with band energies, 2 runs (8 atoms, 3×3×3 k-mesh): 6 s (bands at 1 k-point) and 8 s (bands at 4 k-points) on 16 vCPUs (AMD EPYC).", "HSE06+SOC single point with band energies (8 atoms, 3×3×3 k-mesh, bands at 1 k-point): 22 s on 16 vCPUs (AMD EPYC).", "Together these used 9.6 vCPU-minutes."]}}